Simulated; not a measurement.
{"formula": "WFe2B4", "space_group": "Immm", "property": "magnetic ground state among collinear orders", "method": {"name": "r²SCAN", "program": "dft", "known_error": "On metals of V to Ni other than oxides and halides in our tests, it told rightly whether a magnet has a net moment or is an antiferromagnet in 82 of 96, made strong magnets' net moments 14% too large on average, and gave moments to 13 of 22 that have no magnetic order. Its competing phases and elements may have used any of our builds. Put on one zero, their energies agreed within 0.13 meV per atom in nine of ten, but about one magnetic run in fifty ended in another state."}, "notes": ["The moments are spins alone, and a site's is that within a sphere whose radius is about 0.4 of its atom's shortest bond.", "The values with spin–orbit coupling rest on a further run, with no atom moved and the spins started along c. All the others leave it out.", "r²SCAN puts the magnetic metals Cr, Fe and Co too low in energy beside many of their compounds, so one that has been made can seem unstable, most of all where that element is among its competing phases.", "Plain r²SCAN's moments in the antiferromagnetic metals that we tested were about right where the measured ones are large, but 1 to 2 μB too high where those are about 2 μB or less. Plain r²SCAN also gives moments, small or large, to many metals that have no magnetic order."], "caution": "Some of these results are doubtful; see the notes after them.", "values": {"magnetic_order": "antiferromagnetic", "kind_of_order_is_decided_in_this_method": true, "net_moment_μB_per_formula_unit": 0.0, "site_moments_μB": {"Fe": [1.84, -1.84]}, "with_spin_orbit": {"sizes_of_spin_moments_μB": {"Fe": 1.83}}, "without_it_on_the_same_k_points": {"sizes_of_spin_moments_μB": {"Fe": 1.84}}, "list_of_orders": [{"order": "the ground state's order (spins opposed in half of the Fe–Fe pairs at 2.72 Å, none at 2.97 Å, all at 3.11 Å and all at 4.67 Å)", "energy_meV_per_magnetic_atom": -113}, {"order": "spins opposed in all of the Fe–Fe pairs at 2.72 Å, none at 2.97 Å, none at 3.11 Å and all at 4.67 Å", "energy_meV_per_magnetic_atom": -56}, {"order": "spins opposed in none of the Fe–Fe pairs at 2.72 Å, none at 2.97 Å, none at 3.11 Å and all at 4.67 Å", "energy_meV_per_magnetic_atom": -29}, {"order": "spins opposed in half of the Fe–Fe pairs at 2.72 Å, all at 2.97 Å, none at 3.11 Å and none at 4.67 Å", "energy_meV_per_magnetic_atom": -16.6}, {"order": "parallel spins (1.2 μB on Fe)", "energy_meV_per_magnetic_atom": 0}]}, "structure": {"cell": {"a": 2.967, "b": 3.11, "c": 12.685}, "sites": [["W", "2a", 0, 0, 0], ["Fe", "4j", 0.5, 0, 0.184], ["B", "4i", 0, 0, 0.4271], ["B", "4j", 0.5, 0, 0.35]], "relaxed_in": "r²SCAN", "starting_structure": "a calculated one, made by putting other elements into a structure from the Materials Project or the Crystallography Open Database and relaxing it with the learned potential PET-OMat"}, "ground_state": {"method": "r²SCAN", "program": "dft", "energy_above_hull_meV_per_atom": 56}, "notes_on_the_results": {"notes": ["By their coarse meshes of k-points, the list's energies can be several meV off.", "Spins are opposed in half of the Fe–Fe pairs at 2.72 Å and in none at 2.97 Å. The spins form (011) layers 1.1 to 1.9 Å apart, two up and two down.", "This is the lowest state found from 23 collinear starts. The list's distances and energies, per Fe, are from rougher runs with fewer k-points, on one structure close to the final one. With the two compared states relaxed and with the full k-points, this state lies 89 meV per Fe below parallel spins. The list leaves out further states, from +54 up.", "In its magnetic order, a distortion strains the crystal by up to 0.2%, which is averaged out in the structure that is given."]}}